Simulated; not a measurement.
{"formula": "CaAl2GeO6", "space_group": "C2/c", "property": "infrared spectrum", "method": {"name": "r²SCAN, from the harmonic vibrations at Γ and the Born charges", "program": "dft", "known_error": "In our tests of r²SCAN on 200 measured infrared and Raman lines of 41 crystals, half of the frequencies were within 1.6% and nine in ten within 7%, soft ones worst, but no intensity was compared with a measurement."}, "notes": ["By symmetry, the optical modes are 14Ag + 16Bg, seen in Raman spectra alone; and 13Au + 14Bu, seen in infrared spectra alone.", "Only a few kinds of bond are examined in naming a mode's motion, so it may also stretch others.", "The lines are at their harmonic, transverse frequencies, and a negative one is imaginary. Stability away from Γ wasn't calculated. Intensities are areas, averaged over directions and for a mole of the formula as it's written. A relative one has the largest as 100, and is null where symmetry forbids the line. Brackets give the direction of the field that is absorbed. Only the main shares of the kinetic energy are given.", "The remaining notes are on the crystal's structure and ground state.", "The gap in r²SCAN is typically 20 to 30% too narrow, by our tests."], "caution": "Some of these results are doubtful; see the notes after them.", "structure": {"cell": {"a": 8.641, "b": 10.691, "c": 5.872, "beta": 115.61}, "sites": [["Ca", "4e", 0, 0.1047, 0.25], ["Al", "8f", 0.1291, 0.4246, 0.1658], ["Ge", "4e", 0, 0.8055, 0.25], ["O", "8f", 0.0959, 0.2655, 0.0454], ["O", "8f", 0.1204, 0.4479, 0.4639], ["O", "8f", 0.1333, 0.0856, 0.6925]], "relaxed_in": "r²SCAN", "starting_structure": "a calculated one from the Alexandria database"}, "values": {"infrared_active_lines": 27, "strongest_line_cm-1": null, "as_calculated_for_the_unstable_structure": {"strongest_line_cm-1": 497, "its_intensity_km_per_mol": 1042, "total_intensity_km_per_mol": 6507, "highest_polar_longitudinal_frequency_cm-1": 928, "lines": [{"frequency_cm-1": -24, "symmetry": "Bg", "relative_intensity": null, "raman_active": true, "kinetic_energy": "Ca 72%, O 21%"}, {"frequency_cm-1": 58, "symmetry": "Bu (⊥ b)", "relative_intensity": 14, "raman_active": false, "kinetic_energy": "Ca 72%, O 17%"}, {"frequency_cm-1": 128, "symmetry": "Bg", "relative_intensity": null, "raman_active": true, "kinetic_energy": "Ge 43%, O 32%, Ca 24%"}, {"frequency_cm-1": 142, "symmetry": "Bu (⊥ b)", "relative_intensity": 0, "raman_active": false, "kinetic_energy": "O 70%, Al 17%"}, {"frequency_cm-1": 155, "symmetry": "Bg", "relative_intensity": null, "raman_active": true, "kinetic_energy": "Ge 64%, O 25%"}, {"frequency_cm-1": 178, "symmetry": "Ag", "relative_intensity": null, "raman_active": true, "kinetic_energy": "Ge 49%, Ca 35%"}, {"frequency_cm-1": 186, "symmetry": "Au (∥ b)", "relative_intensity": 2, "raman_active": false, "kinetic_energy": "O 68%, Al 15%"}, {"frequency_cm-1": 206, "symmetry": "Bg", "relative_intensity": null, "raman_active": true, "kinetic_energy": "O 65%, Al 23%"}, {"frequency_cm-1": 219, "symmetry": "Ag", "relative_intensity": null, "raman_active": true, "kinetic_energy": "Ca 48%, Ge 18%, O 18%"}, {"frequency_cm-1": 223, "symmetry": "Bu (⊥ b)", "relative_intensity": 0, "raman_active": false, "kinetic_energy": "O 47%, Al 36%"}, {"frequency_cm-1": 232, "symmetry": "Au (∥ b)", "relative_intensity": 8, "raman_active": false, "kinetic_energy": "Ca 67%, Ge 18%"}, {"frequency_cm-1": 246, "symmetry": "Bu (⊥ b)", "relative_intensity": 15, "raman_active": false, "kinetic_energy": "O 47%, Ca 35%"}, {"frequency_cm-1": 270, "symmetry": "Bg", "relative_intensity": null, "raman_active": true, "kinetic_energy": "O 76%"}, {"frequency_cm-1": 284, "symmetry": "Ag", "relative_intensity": null, "raman_active": true, "kinetic_energy": "O 94%"}, {"frequency_cm-1": 285, "symmetry": "Au (∥ b)", "relative_intensity": 7, "raman_active": false, "kinetic_energy": "O 71%, Ge 19%"}, {"frequency_cm-1": 292, "symmetry": "Bg", "relative_intensity": null, "raman_active": true, "kinetic_energy": "Ca 51%, O 34%"}, {"frequency_cm-1": 300, "symmetry": "Bu (⊥ b)", "relative_intensity": 33, "raman_active": false, "kinetic_energy": "O 34%, Ca 32%, Ge 25%"}, {"frequency_cm-1": 300, "symmetry": "Bg", "relative_intensity": null, "raman_active": true, "kinetic_energy": "O 50%, Al 31%"}, {"frequency_cm-1": 304, "symmetry": "Bu (⊥ b)", "relative_intensity": 2, "raman_active": false, "kinetic_energy": "O 46%, Ge 30%, Al 23%"}, {"frequency_cm-1": 323, "symmetry": "Ag", "relative_intensity": null, "raman_active": true, "kinetic_energy": "O 69%, Al 20%"}, {"frequency_cm-1": 336, "symmetry": "Au (∥ b)", "relative_intensity": 0, "raman_active": false, "kinetic_energy": "O 64%, Al 33%"}, {"frequency_cm-1": 351, "symmetry": "Bu (⊥ b)", "relative_intensity": 36, "raman_active": false, "kinetic_energy": "O 83%"}, {"frequency_cm-1": 352, "symmetry": "Ag", "relative_intensity": null, "raman_active": true, "kinetic_energy": "O 52%, Al 43%"}, {"frequency_cm-1": 354, "symmetry": "Ag", "relative_intensity": null, "raman_active": true, "kinetic_energy": "O 70%, Al 24%"}, {"frequency_cm-1": 356, "symmetry": "Au (∥ b)", "relative_intensity": 27, "raman_active": false, "kinetic_energy": "O 61%, Al 34%", "motion": "stretches Al–O"}, {"frequency_cm-1": 358, "symmetry": "Bg", "relative_intensity": null, "raman_active": true, "kinetic_energy": "O 57%, Al 30%"}, {"frequency_cm-1": 389, "symmetry": "Bu (⊥ b)", "relative_intensity": 4, "raman_active": false, "kinetic_energy": "O 84%"}, {"frequency_cm-1": 395, "symmetry": "Ag", "relative_intensity": null, "raman_active": true, "kinetic_energy": "O 66%, Al 34%"}, {"frequency_cm-1": 419, "symmetry": "Bg", "relative_intensity": null, "raman_active": true, "kinetic_energy": "O 76%"}, {"frequency_cm-1": 439, "symmetry": "Bg", "relative_intensity": null, "raman_active": true, "kinetic_energy": "O 76%"}, {"frequency_cm-1": 443, "symmetry": "Au (∥ b)", "relative_intensity": 0, "raman_active": false, "kinetic_energy": "O 94%"}, {"frequency_cm-1": 460, "symmetry": "Ag", "relative_intensity": null, "raman_active": true, "kinetic_energy": "O 71%, Al 28%"}, {"frequency_cm-1": 465, "symmetry": "Bg", "relative_intensity": null, "raman_active": true, "kinetic_energy": "O 46%, Al 42%", "motion": "stretches Al–O"}, {"frequency_cm-1": 478, "symmetry": "Au (∥ b)", "relative_intensity": 17, "raman_active": false, "kinetic_energy": "O 64%, Al 26%", "motion": "stretches Al–O"}, {"frequency_cm-1": 485, "symmetry": "Bu (⊥ b)", "relative_intensity": 57, "raman_active": false, "kinetic_energy": "O 81%"}, {"frequency_cm-1": 491, "symmetry": "Au (∥ b)", "relative_intensity": 11, "raman_active": false, "kinetic_energy": "O 86%"}, {"frequency_cm-1": 497, "symmetry": "Bu (⊥ b)", "relative_intensity": 100, "raman_active": false, "kinetic_energy": "O 48%, Al 46%", "motion": "stretches Al–O"}, {"frequency_cm-1": 511, "symmetry": "Ag", "relative_intensity": null, "raman_active": true, "kinetic_energy": "O 62%, Al 37%", "motion": "stretches Al–O"}, {"frequency_cm-1": 520, "symmetry": "Au (∥ b)", "relative_intensity": 16, "raman_active": false, "kinetic_energy": "O 50%, Al 46%"}, {"frequency_cm-1": 558, "symmetry": "Ag", "relative_intensity": null, "raman_active": true, "kinetic_energy": "O 56%, Al 35%"}, {"frequency_cm-1": 568, "symmetry": "Bu (⊥ b)", "relative_intensity": 9, "raman_active": false, "kinetic_energy": "Al 61%, O 24%", "motion": "stretches Al–O"}, {"frequency_cm-1": 571, "symmetry": "Bg", "relative_intensity": null, "raman_active": true, "kinetic_energy": "O 63%, Al 23%", "motion": "stretches Al–O"}, {"frequency_cm-1": 593, "symmetry": "Ag", "relative_intensity": null, "raman_active": true, "kinetic_energy": "O 70%, Al 29%"}, {"frequency_cm-1": 624, "symmetry": "Au (∥ b)", "relative_intensity": 9, "raman_active": false, "kinetic_energy": "Al 75%, O 24%", "motion": "stretches Al–O"}, {"frequency_cm-1": 640, "symmetry": "Bg", "relative_intensity": null, "raman_active": true, "kinetic_energy": "Al 80%, O 19%", "motion": "stretches Al–O"}, {"frequency_cm-1": 710, "symmetry": "Bg", "relative_intensity": null, "raman_active": true, "kinetic_energy": "O 86%", "motion": "stretches Al–O and Ge–O"}, {"frequency_cm-1": 746, "symmetry": "Bu (⊥ b)", "relative_intensity": 48, "raman_active": false, "kinetic_energy": "O 87%", "motion": "stretches Ge–O and Al–O"}, {"frequency_cm-1": 750, "symmetry": "Au (∥ b)", "relative_intensity": 79, "raman_active": false, "kinetic_energy": "O 86%", "motion": "stretches Al–O"}, {"frequency_cm-1": 753, "symmetry": "Bu (⊥ b)", "relative_intensity": 71, "raman_active": false, "kinetic_energy": "O 71%, Al 28%", "motion": "stretches Al–O"}, {"frequency_cm-1": 770, "symmetry": "Ag", "relative_intensity": null, "raman_active": true, "kinetic_energy": "O 88%", "motion": "stretches Ge–O"}, {"frequency_cm-1": 809, "symmetry": "Bg", "relative_intensity": null, "raman_active": true, "kinetic_energy": "O 90%", "motion": "stretches Al–O"}, {"frequency_cm-1": 817, "symmetry": "Ag", "relative_intensity": null, "raman_active": true, "kinetic_energy": "O 82%, Al 18%", "motion": "stretches Al–O"}, {"frequency_cm-1": 839, "symmetry": "Bg", "relative_intensity": null, "raman_active": true, "kinetic_energy": "O 87%", "motion": "stretches Ge–O"}, {"frequency_cm-1": 845, "symmetry": "Au (∥ b)", "relative_intensity": 3, "raman_active": false, "kinetic_energy": "O 91%", "motion": "stretches Al–O and Ge–O"}, {"frequency_cm-1": 855, "symmetry": "Bu (⊥ b)", "relative_intensity": 37, "raman_active": false, "kinetic_energy": "O 86%", "motion": "stretches Ge–O and Al–O"}, {"frequency_cm-1": 862, "symmetry": "Au (∥ b)", "relative_intensity": 19, "raman_active": false, "kinetic_energy": "O 91%", "motion": "stretches Al–O and Ge–O"}, {"frequency_cm-1": 877, "symmetry": "Ag", "relative_intensity": null, "raman_active": true, "kinetic_energy": "O 90%", "motion": "stretches Al–O and Ge–O"}]}}, "ground_state": {"method": "r²SCAN", "program": "dft", "energy_above_hull_meV_per_atom": 84, "magnetic_order": "none"}, "notes_on_the_results": {"notes": ["No line or strength counts as a value, since the structure is unstable.", "The Born charges, as means over directions and each element's atoms, are 2.38 for Ca, 2.82 for Al, 3.07 for Ge and −1.85 for O. A line's dipole needn't follow from the mean Born charges, since their principal values run from −2.56 to −1.28 for O.", "An imaginary frequency means that in r²SCAN the crystal would distort along that vibration. Moving the atoms along the vibration at 24i cm⁻¹ would lower the space group to P-1."]}, "run_times": {"this_property": ["r²SCAN DFPT Γ-point phonons, permittivity and Born charges with their ground state (20 atoms, 36 k-points, further k-points of its own for the field's response): 23 s on 16 vCPUs (AMD EPYC)."]}}